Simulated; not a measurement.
{"formula": "GdPtSn", "space_group": "Pnma", "property": "orbital make-up of the electronic states", "method": {"name": "r²SCAN, with Löwdin's projections of the states", "program": "our DFT code", "known_error": "In our tests on 61 crystals, our DFT code and VASP agreed within 0.05 eV on a centre and 1 point on a share nine times in ten, but another choice of orbitals often changes a share by 10 to 60% of itself, and typically moves a centre by 0.1 eV, or by 0.3 for an early metal's d and 0.7 for a metal's p."}, "notes": ["Our DFT code projects the states on free atoms' orbitals, made orthogonal by Löwdin's method, and our own script averages over energy, so counts and shares are approximate.", "A shell's centre is the mean energy of the middle 80% of its filled states, over all its element's atoms, and its marks are the means around their 10% and 90% points. Its count includes its share of the bonds, so a formally empty shell has one too.", "r²SCAN puts Gd's filled 4f states about 3 eV too high, and its empty ones too low.", "Energies are from the Fermi level, and states are counted down to −12 eV, or −17 for Gd 5d, Sn 5s and Sn 5p. A shell may have gaps between its marks, so its centre is a mean and needn't be a level. Weight in a distant band can pull a mark far out, and the centre too.", "Densities of states are of both spins, and are converged to about 5%, except beside narrow peaks and in dips. Those at the Fermi level are averaged over about 0.1 eV, so beside a steep edge they take in its tail.", "The rest of the states lies in shells that aren't named, such as most elements' outer s, or in no orbital, as between the atoms. Most metals' empty p shells aren't projected on, so their neighbours' counts and shares take in part of that weight.", "The d shell of Gd is wide enough to take in part of the neighbours' states, so its weight in the filled states and at the Fermi level can be too high.", "These states are calculated without spin–orbit coupling, which would split Gd 4f, Pt 5d and Sn 5p.", "The remaining notes are on the crystal's structure and ground state.", "r²SCAN can choose the wrong magnetic order in a metal."], "caution": "The crystal's structure or ground state is in some doubt; see the notes after the results.", "values": {"filled_shells": {"Gd 5d": {"electrons_per_atom": 2.1, "centre_eV": -2.62, "lower_mark_eV": -6.9, "upper_mark_eV": -0.4}, "Gd 4f": {"electrons_per_atom": 7.1, "centre_eV": -5.54, "lower_mark_eV": -5.6, "upper_mark_eV": -5.5}, "Pt 5d": {"electrons_per_atom": 9.0, "centre_eV": -3.54, "lower_mark_eV": -4.7, "upper_mark_eV": -2.2}, "Sn 5s": {"electrons_per_atom": 1.3, "centre_eV": -7.95, "lower_mark_eV": -9.4, "upper_mark_eV": -2.8}, "Sn 5p": {"electrons_per_atom": 2.9, "centre_eV": -3.04, "lower_mark_eV": -5.5, "upper_mark_eV": -0.5}}, "states_at_the_fermi_level_per_eV_per_atom": 0.43, "mean_states_per_eV_per_atom_in_ranges_from_the_fermi_level": {"−1.5 to 0 eV": 0.58, "−0.3 to 0 eV": 0.49, "0 to 0.3 eV": 0.38, "0 to 1.5 eV": 0.68}, "shares_at_the_fermi_level_percent": {"Gd 5d": 41, "Sn 5p": 28, "Pt 5d": 15, "Gd 4f": 3, "Sn 5s": 2, "the rest": 10}, "states_at_the_fermi_level_per_eV_per_atom_of_its_element": {"Gd 5d": 0.54, "Gd 4f": 0.041, "Pt 5d": 0.2, "Sn 5s": 0.032, "Sn 5p": 0.37}}, "structure": {"cell": {"a": 7.29, "b": 4.566, "c": 8.013}, "sites": [["Gd", "4c", 0.0117, 0.25, 0.1952], ["Pt", "4c", 0.2855, 0.25, 0.9091], ["Sn", "4c", 0.1766, 0.25, 0.5843]], "relaxed_in": "r²SCAN", "starting_structure": "a calculated one from the Open Quantum Materials Database"}, "ground_state": {"method": "r²SCAN", "program": "our DFT code", "energy_above_hull_meV_per_atom": 14, "magnetic_order": "antiferromagnetic", "kind_of_order_is_decided_in_this_method": false}, "notes_on_the_results": {"notes": ["Within 1.5 eV of the Fermi level the density of states, per eV and atom and averaged over about 0.1 eV, is highest (5.26) at the upper end of that range. Within 1.5 eV of the Fermi level it is lowest (0.32) at +0.50 eV.", "The remaining notes are on the crystal's structure and ground state.", "The crystal lies 14 meV per atom above another structure of this formula, one from the Materials Project in space group P-62m.", "The magnetic order is undecided, since the lowest states are too close to rank with confidence."]}, "run_times": {"this_property": ["Our DFT code, r²SCAN single point with density of states (24 atoms, 100 k-points, 576-point k-mesh for the density of states, spin-polarised): 4.9 min on 16 vCPUs (AMD EPYC)."]}}